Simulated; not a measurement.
{"formula": "Cu4SnP10", "space_group": "R3m", "property": "lattice thermal conductivity", "of": {"temperature_K": 600}, "method": {"name": "the phonons' Boltzmann equation with three-phonon, four-phonon and isotope scattering, and wave-like tunnelling between branches, on forces from r²SCAN", "program": "The DFT code, phono3py 4.13 and FourPhonon 1.3, with our own scripts for the force constants", "known_error": "In our test of r²SCAN near 300 K on 7 crystals with such strongly damped phonons, it was typically a factor of 1.4 from the measured value, and mostly too low."}, "notes": ["The crystal is taken as perfectly ordered, and any mixing of its elements on one kind of site, as in a solid solution, would usually lower the conductivity, and greatly if their masses differ widely.", "The conductivity is a mean over directions, for the perfect lattice as it is at 0 K, whether or not that survives to this temperature.", "The force constants were fitted to the forces in 92 randomly displaced supercells, with Born charges found by perturbation theory with r²SCAN.", "The strongest bonds set the cubic forces' share, which says little of a loosely held atom.", "The carriers' medians are weighted by the heat that each mode carries, and that of the free path needn't be the product of the other two. These medians follow whichever modes still carry the heat, so more scattering can raise them.", "Branches are counted from the lowest at each wavevector.", "The phonons' mesh has 441 wavevectors, and a listed mode's share of the heat is that of all its equivalent wavevectors together. The modes nearest Γ also stand for the longer waves that the mesh misses, so their shares, and those of the lowest frequencies, depend on the mesh. The four-phonon rates are sampled at random, so the lifetime and share of a mode that is scattered mostly that way can be far off.", "Tunnelling between branches is in the conductivity, and is left out of the shares of the heat and of the medians.", "The grains' walls are taken to scatter every phonon. The values by axis within one grain have the bulk crystal's tunnelling.", "An element's sites are numbered in the order in which the structure lists them.", "Wavevectors q are in the reciprocal axes of the conventional cell.", "The values leave out spin–orbit coupling."], "caution": "Some of these results are doubtful; see the notes after them.", "structure": {"cell": {"a": 7.276, "c": 17.762}, "sites": [["Cu", "3a", 0, 0, 0], ["Cu", "9b", 0.1632, 0.8368, 0.2067], ["Sn", "3a", 0, 0, 0.4279], ["P", "3a", 0, 0, 0.873], ["P", "9b", 0.1631, 0.8369, 0.832], ["P", "9b", 0.1647, 0.8353, 0.7092], ["P", "9b", 0.1713, 0.8287, 0.3326]], "relaxed_in": "r²SCAN", "starting_structure": "a calculated one from the Materials Project"}, "values": {"conductivity_W_per_m_K": 1.3, "conductivity_by_axis_W_per_m_K": {"a": 1.2, "b": 1.2, "c": 1.4}, "isotopically_pure_conductivity_W_per_m_K": 1.3, "conductivity_in_100_nm_grains_W_per_m_K": 1.1, "conductivity_by_axis_within_one_100_nm_grain_W_per_m_K": {"a": 1.1, "b": 1.1, "c": 1.2}, "frequency_below_which_heat_is_carried_in_100_nm_grains_cm-1": {"50%": 126, "90%": 180}, "percent_of_heat_by_the_lowest_three_branches_in_100_nm_grains": 28, "lattice_thermal_diffusivity_mm2_per_s": 0.57, "isochoric_heat_capacity_MJ_per_m3_K": 2.19, "heat_carriers": {"median_free_path_nm": 3.8, "median_speed_km_per_s": 2.0, "median_lifetime_ps": 2.2, "percent_of_heat_capacity_that_carries_half_the_heat": 3.1}, "frequency_below_which_heat_is_carried_cm-1": {"50%": 116, "90%": 176}, "percent_of_heat_by_frequency_cm-1": {"0 to 50": 35, "50 to 100": 8, "100 to 150": 27, "150 to 200": 23, "200 to 250": 2, "250 to 300": 0, "over 300": 5}, "percent_of_heat_by_branch": {"1": 18, "2": 15, "3": 3, "4": 1, "5": 1, "6": 1, "7 to 45": 60}, "modes_that_carry_the_most_heat": [{"branch": 2, "at": "q = (1/7, 0, 0)", "equivalent_wavevectors": 6, "frequency_cm-1": 27, "speed_km_per_s": 3.3, "lifetime_ps": 17, "percent_of_heat": 7.4}, {"branch": 1, "at": "q = (1/7, 0, 1/3)", "equivalent_wavevectors": 6, "frequency_cm-1": 29, "speed_km_per_s": 2.7, "lifetime_ps": 23, "percent_of_heat": 5.5}, {"branch": 1, "at": "q = (1/7, 0, 0)", "equivalent_wavevectors": 6, "frequency_cm-1": 25, "speed_km_per_s": 3.2, "lifetime_ps": 12, "percent_of_heat": 4.6}, {"branch": 2, "at": "q = (1/7, 0, 1/3)", "equivalent_wavevectors": 6, "frequency_cm-1": 37, "speed_km_per_s": 3.6, "lifetime_ps": 7.8, "percent_of_heat": 3.2}, {"branch": 1, "at": "q = (0, 1/7, 1/3)", "equivalent_wavevectors": 6, "frequency_cm-1": 37, "speed_km_per_s": 3.2, "lifetime_ps": 10, "percent_of_heat": 3.2}, {"branch": 1, "at": "q = (1/7, 1/7, 0)", "equivalent_wavevectors": 6, "frequency_cm-1": 37, "speed_km_per_s": 2.3, "lifetime_ps": 16, "percent_of_heat": 2.3}, {"branch": 3, "at": "q = (1/7, 0, 0)", "equivalent_wavevectors": 6, "frequency_cm-1": 40, "speed_km_per_s": 4.0, "lifetime_ps": 1.8, "percent_of_heat": 1.1}, {"branch": 1, "at": "q = (0, 0, 1/3)", "equivalent_wavevectors": 2, "frequency_cm-1": 22, "speed_km_per_s": 3.2, "lifetime_ps": 8.7, "percent_of_heat": 1.0}], "heat_capacity_weighted_anharmonic_linewidth_percent_of_frequency": 5.7, "that_linewidth_without_four_phonon_scattering_percent": 2.4, "cubic_forces_at_classical_thermal_displacements_percent_of_harmonic": 24, "four_phonon_percent_of_heat_carrying_phonons_scattering": 21, "tunnelling_percent_of_conductivity": 18}, "ground_state": {"method": "r²SCAN", "program": "dft", "energy_above_hull_meV_per_atom": 0, "magnetic_order": "none"}, "notes_on_the_results": {"notes": ["The conductivity would be 38% higher without four-phonon scattering, and unchanged in the relaxation-time approximation.", "Our own correction for the longest sound waves, which phono3py's mesh samples poorly, gives 9% of the conductivity.", "Tunnelling isn't calculated again for the mean values without four-phonon scattering, with one isotope of each element and in grains, but is held at 0.23 W/(m K).", "By the fitted force constants, the lowest optical mode at Γ is 68 cm⁻¹, with 60% of its kinetic energy on Cu (55% on Cu2), 26% on Sn and 15% on P; and the lowest mode of the waves that double the cell, at q = (1/2, 0, 1/2), is 47 cm⁻¹, with 76% of its kinetic energy on Cu (75% on Cu2) and 16% on Sn.", "At 600 K its phonons are strongly damped. Heat then also shifts their frequencies, which is left out, and can change the value by a third or more.", "A separate calculation of its harmonic spectrum, by frozen waves, found no imaginary mode at its own wavevectors.", "The remaining notes are on the crystal's structure and ground state.", "At its size, the gap in r²SCAN is typically 20 to 40% too narrow, by our tests, and can be under half the real one."]}, "run_times": {"this_property": ["Drawing of randomly displaced supercells: 1 s on 4 vCPUs (Intel Xeon).", "r²SCAN single point, 96 runs: from 10 s (45 atoms, 9 k-points) to 66 s (75 atoms, 24 k-points) on 16 vCPUs, summing to 30 min.", "r²SCAN DFPT permittivity and Born charges with their ground state (15 atoms, 108 k-points, 6×6×6 k-mesh for the density and further k-points of its own for the field's response): 98 s on 16 vCPUs (AMD EPYC).", "phono3py and FourPhonon, phonon Boltzmann transport with three-phonon scattering and randomly sampled four-phonon processes, after a fit of force constants to given forces (15 atoms, 441 three-phonon q-points): 2.5 min on 16 vCPUs (Intel Xeon).", "Together these used 9.0 vCPU-hours."]}}